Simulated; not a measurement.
{"step": "SiF4* → SiF3* + F*", "face": "NiSi(010)", "about": "Part of a network of reactions for the thermal atomic layer deposition of NiSi on itself. The slab was cut from the crystal at rev-vdW-DF2's lattice (a = 5.156, b = 3.364, c = 5.600 Å), and is 6.7 Å thick, with its lowest 40% of atoms held and Ni and Si outermost. In rev-vdW-DF2 its surface energy is 16% above that of the lowest face that was tried, (111), at chemical potentials midway between those of the film's equilibria with its two neighbouring solids. In rev-vdW-DF2's tests of this slab with Cl, CO and an adatom, a finer k-mesh than the energies' moved an energy of adsorption by up to 0.01 eV (0.9%), a wider cell (where the site was the same) by 0.05 eV (3.9%), and more held layers by 0.03 eV (2.3%), where the percentages are of those energies' mean size. Large adsorbates in the wide cell also shift the top atoms sideways, by up to 0.5 Å, which those tests don't cover. ", "method": "Plane-wave PAW DFT in our DFT code. rev-vdW-DF2 made the structures and vibrations, from starts that learned potentials proposed, and r²SCAN+rVV10, optB88-vdW and RPBE are single points on those structures. optB88-vdW is close kin to rev-vdW-DF2, so their agreement shows little, and RPBE has no dispersion, so it binds large fragments too weakly. A star marks what is adsorbed. Each fragment is alone in its cell on a clean face, where a film that grows is crowded and rough. Energies are electronic, with no zero-point energy unless they say so. The slab is Ni40Si40, with its lowest 32 atoms held, in a cell of 1.16 nm² by 25 Å, with a dipole correction. Its k-mesh is 2×2 shifted for structures and 3×3 shifted for energies, which are extrapolated from a Gaussian smearing of 0.2 eV. Each energy had a search for lower electronic states. rev-vdW-DF2's also tested for a magnet, and the other methods have spin only where it found one. Wavenumbers are with the slab held still, so by the reduced mass the stretch of a bond to one of its atoms is too low, by up to about half where that atom is much the lighter. Reactants and products are each at their lowest found, and apart, from runs that aren't among those timed here. For a metal complex that any cycle doses, a whole silane, H2, O2, O3 and N2O, that is only among the forms in which it lands from the gas. Free molecules and solids were relaxed in rev-vdW-DF2 too, in cells and meshes of their own, and each method has one cutoff for them and the slab. Atoms count as bonded within 1.22 times the sum of their covalent radii plus 0.1 Å, and hollows of different stacking aren't told apart.", "search": "The learned potential PET-MAD began 18 scans and 40 guesses with the bonds half made, and refined the lowest, which it also tried at 24 other places. Another learned potential climbed from 32 copies of the lowest tops. DFT tried 4 of the lowest paths, and a lower one may exist. Moves between sites and conformers are taken to be faster than the step. One calculator jumped between all these structures, which is the likely cause of any warning on its trajectory's energy.", "known_errors": ["Against 15 barriers of small molecules on Ru, Rh, Ir and NiAl, derived from measurements (three are those of functionals that match molecular beams, one of them RPBE), the mean absolute error was 0.41 eV (46% of the mean size) in rev-vdW-DF2, 0.50 (55%) in r²SCAN+rVV10, 0.35 (39%) in optB88-vdW and 0.16 (18%) in RPBE. On average rev-vdW-DF2 put the 7 from the gas 0.56 eV (77%) too low, the 5 splittings on the surface 0.29 eV (31%) too low and the 3 recombinations 0.28 eV (22%) too high. In rev-vdW-DF2, 29 differences between them of over 0.2 eV (0.87 on average) were 58% off, and 86% had the right sign. So rev-vdW-DF2 missed our pass mark (0.2 eV and 25%, with differences under 50% off and 85% right in sign). RPBE met it. Trends between faces are barely tested. No measured case had a halogen, a precursor or a large ligand, or was on Mo or a silicide.", "A random 162 steps were searched again on PET-MAD alone, about three times as hard and from another seed. In rev-vdW-DF2 its top was over 0.1 eV lower (about 14% of a typical barrier) in 24, and that much higher in 11. Only 10 of the lower ones were converged saddles that lead to the products, and those were at most 0.5 eV lower.", "As a test of the program alone, VASP made r²SCAN+rVV10 single points on the same structures for 1099 steps of smaller fragments without spin. Its barriers differed from our DFT code's by a mean 0.004 eV (0.6% of their mean size), and by at most 0.03."], "outcome": "The top is a saddle that was converged on DFT's forces, with a negative curvature along its mode. DFT relaxations from its two sides gave the structures before and after it. Those could stop at 0.05 eV/Å, so either may be a shelf and no true minimum.", "top_above_the_reactants_eV": {"rev-vdW-DF2": 0.71, "r²SCAN+rVV10": 0.7, "optB88-vdW": 0.73, "RPBE": 1.01, "range": "0.31 eV, 39% of their mean size (0.03 eV without RPBE)"}, "top_above_the_free_molecule_eV": {"rev-vdW-DF2": 0.51, "r²SCAN+rVV10": 0.43, "optB88-vdW": 0.46, "RPBE": 1.1, "range": "0.67 eV, 107% of their mean size (0.08 eV without RPBE)", "signs": "agree"}, "reaction_energy_eV": {"rev-vdW-DF2": -0.76, "r²SCAN+rVV10": -0.93, "optB88-vdW": -0.74, "RPBE": -0.48, "range": "0.45 eV, 62% of their mean size (0.19 eV without RPBE)", "signs": "agree"}, "rates": {"about": "By transition-state theory, at kT/h over the highest in free energy of the top and the two sides, with no tunnelling, diffusion or count of equivalent paths. Where two fragments meet, a constant is per site, and is to be multiplied by both coverages. The adsorbate's atoms vibrate harmonically on a rigid slab, with imaginary modes and those under 50 cm⁻¹ raised to that, which understates the entropy of what is loosely bound.", "°C": [200, 300, 400], "forward": {"rev-vdW-DF2_zero_point_change_to_the_top_eV": -0.04, "rev-vdW-DF2_prefactor_over_the_top_at_300_°C_per_s": "6.8e+11", "log10_rate_constant_per_s": {"rev-vdW-DF2": [4.7, 6.0, 6.9], "r²SCAN+rVV10": [4.8, 6.0, 6.9], "optB88-vdW": [4.5, 5.8, 6.7], "RPBE": [1.5, 3.3, 4.6], "range": [3.3, 2.7, 2.3], "range_without_RPBE": [0.3, 0.2, 0.2]}}, "backward": {"rev-vdW-DF2_zero_point_change_to_the_top_eV": -0.01, "rev-vdW-DF2_prefactor_over_the_top_at_300_°C_per_s": "3.5e+12", "log10_rate_constant_per_s": {"rev-vdW-DF2": [-3.0, -0.3, 1.6], "r²SCAN+rVV10": [-4.8, -1.7, 0.4], "optB88-vdW": [-3.1, -0.3, 1.6], "RPBE": [-3.2, -0.5, 1.5], "range": [1.8, 1.4, 1.2], "range_without_RPBE": [1.8, 1.4, 1.2]}}, "from_the_gas": {"about": "Of an ideal gas that is trapped at every collision, and then either leaves or takes this step, on 15 sites a nm².", "collisions_per_site_and_s_at_10_Pa": [7900.0, 7200.0, 6600.0], "log10_chance_per_collision": {"rev-vdW-DF2": [-8.5, -7.4, -6.6], "r²SCAN+rVV10": [-7.7, -6.7, -6.0], "optB88-vdW": [-8.0, -7.0, -6.2], "RPBE": [-14.8, -12.6, -11.0], "range": [7.1, 5.9, 5.0], "range_without_RPBE": [0.8, 0.7, 0.6]}}}, "in_rev-vdW-DF2": {"apart": {"SiF4*": "no bond to the slab", "F*": "F to 1 Si", "SiF3*": "Si to 1 Si"}, "along_the_path": {"before": {"eV_against_the_top_on_the_structures_mesh": -0.72, "parting_Si2–F4_Å": 1.58, "bonded": "no bond to the slab"}, "top": {"eV_against_the_top_on_the_structures_mesh": 0.0, "parting_Si2–F4_Å": 1.71, "bonded": "Si to 1 Si; F to 1 Si"}, "after": {"eV_against_the_top_on_the_structures_mesh": -1.42, "parting_Si2–F4_Å": 3.05, "bonded": "Si to 1 Si; F to 1 Si"}}, "at_the_top": {"bonds_to_the_slab_Å": {"Si2–Si(s)": [2.69], "F4–Si(s)": [2.11]}, "own_bonds_Å": {"F1–Si2": 1.6, "Si2–F3": 1.61, "Si2–F4": 1.71, "Si2–F5": 1.6}, "bader_charge_e": -0.41, "bader_charges_e": {"F1": -0.86, "Si2": 3.05, "F3": -0.87, "F4": -0.9, "F5": -0.83}, "work_function_eV": {"clean": 5.01, "with_it": 5.66}, "largest_move_of_a_slab_atom_Å": 0.15, "wavenumbers_cm-1": "129i 25 46 50 100 105 193 221 305 375 396 525 763 837 904", "structure_Å": "F1 0.00 0.00 2.98; Si2 -1.51 -0.37 2.58; F3 -2.64 0.77 2.48; F4 -1.83 -1.84 1.77; F5 -1.96 -1.00 3.99; Si(s) -0.74 0.46 0.14; Si(s) -2.82 -2.05 -0.09"}}, "notes": ["SiF4* is taken as it lands from the gas, with no full bond from its Si to the slab. A form with one may be much lower, and may be the one in which it lands on another face."], "run_times": ["a search for a fragment's poses with the learned potential PET-MAD (85 atoms): 814 s on 16 vCPUs (Intel Xeon).", "a search for a step's saddles with the learned potential PET-MAD (85 atoms): 2,565 s on 16 vCPUs (Intel Xeon).", "rev-vdW-DF2 search for a saddle and its ends in our DFT code, with the learned potential PET-MAD choosing the steps, 2 runs (85 atoms): 503 to 1,064 s each on 16 vCPUs (AMD EPYC, Intel Xeon).", "rev-vdW-DF2 relaxation of a slab in our DFT code (80 atoms): 40 s on 16 vCPUs (Intel Xeon).", "rev-vdW-DF2 single point on a slab in our DFT code, with a search for lower electronic states, 3 runs (80 to 85 atoms): 38 to 545 s each on 16 vCPUs (Intel Xeon).", "r²SCAN+rVV10 single point on a slab in our DFT code, with a search for lower electronic states, 2 runs (80 to 85 atoms): 272 to 477 s each on 16 vCPUs (Intel Xeon).", "optB88-vdW single point on a slab in our DFT code, with a search for lower electronic states, 2 runs (80 to 85 atoms): 35 to 51 s each on 16 vCPUs (AMD EPYC).", "RPBE single point on a slab in our DFT code, with a search for lower electronic states, 2 runs (80 to 85 atoms): 28 to 58 s each on 16 vCPUs (AMD EPYC, Intel Xeon).", "searches for saddles and their ends with a learned potential, and not DFT (85 atoms): 23 s on one shared H100.", "rev-vdW-DF2 force constants of an adsorbate by finite differences in our DFT code (85 atoms): 641 s on 16 vCPUs (Intel Xeon)."]}